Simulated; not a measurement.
{"formula": "Ba2YGaTe5", "space_group": "Cmc2_1", "property": "piezoelectric response", "method": {"name": "r²SCAN+rVV10, from the Berry phases and stresses of strained cells, the Born charges and the vibrations at Γ, at 0 K, with the response to a field in r²SCAN", "program": "dft", "known_error": "In our tests of r²SCAN on three crystals like wurtzite, d₃₃ was 2 to 20% from the measured one, and a soft crystal's coefficients, or those whose electrons' and atoms' parts largely cancel, can be much further off."}, "notes": ["The coefficients are the independent ones of one domain, in Voigt's notation, with x along a and y in the plane of a and b. e is for a held strain, and d for a free crystal. Both change sign in the inverted crystal.", "The values leave out spin–orbit coupling.", "The remaining notes are on the crystal's structure and ground state.", "Without spin–orbit coupling, a narrow gap in r²SCAN+rVV10 of a compound of Sb, Te, Hg or Tl can be too wide as well as too narrow.", "With spin–orbit coupling a gap in r²SCAN+rVV10 is usually too narrow, so it needn't be nearer the real one than the gap without."], "caution": "Some of these results are doubtful; see the notes after them.", "values": {"largest_longitudinal_e_C_per_m2": 0.14, "largest_longitudinal_d_pC_per_N": null, "largest_shear_d_pC_per_N": null, "size_of_hydrostatic_d_pC_per_N": 3.7, "largest_longitudinal_g_mV_m_per_N": 81.9, "largest_thickness_coupling_k2_percent": 0.3, "largest_shear_thickness_coupling_k2_percent": null, "largest_clamped_film_e31f_C_per_m2": 0.39, "largest_harvesting_figure_GPa": 1.2, "e_C_per_m2": {"e15": 0.07, "e24": 0.02, "e31": 0.09, "e32": 0.31, "e33": -0.14}, "d_pC_per_N": null, "elastic_constants_GPa": {"C11": 72.2, "C12": 18.4, "C13": 26.8, "C22": 43.1, "C23": 24.3, "C33": 45.6, "C44": 11.1, "C55": 31.7, "C66": 20.4}}, "structure": {"cell": {"a": 4.467, "b": 20.16, "c": 14.149}, "sites": [["Ba", "4a", 0, 0.1215, 0], ["Ba", "4a", 0, 0.1268, 0.3612], ["Y", "4a", 0, 0.204, 0.6625], ["Ga", "4a", 0, 0.4405, 0.2609], ["Te", "4a", 0, 0.0439, 0.653], ["Te", "4a", 0, 0.2969, 0.0175], ["Te", "4a", 0, 0.3126, 0.3168], ["Te", "4a", 0, 0.3518, 0.6795], ["Te", "4a", 0, 0.4984, 0.9207]], "relaxed_in": "r²SCAN+rVV10", "starting_structure": "a measured one from the Crystallography Open Database"}, "ground_state": {"method": "r²SCAN+rVV10", "program": "dft", "energy_above_hull_meV_per_atom": 0, "magnetic_order": "none"}, "notes_on_the_results": {"notes": ["Strain coefficients, for a free crystal, as calculated but too unsure to count: d₁₅ = 2.2, d₂₄ = 2.0, d₃₁ = 2.0, d₃₂ = 12.6 and d₃₃ = −10.9 pC/N.", "The longitudinal e is largest in size along c, at −0.14 C/m². Of that, −0.06 comes from the electrons with the atoms held, and −0.08 from the atoms' shifts, to which the vibration at 22 cm⁻¹ (63% Te and 25% Ba, by kinetic energy) gives −0.14.", "A plate's most nearly longitudinal thickness vibration has a coupling k² of up to 0.3%, with the plate's normal along c. Along it, the static permittivity with the cell held is 14.4, and the stiffness against stretching is 46 GPa. A shear thickness vibration's k² is too unsure to count as a result, since a small error in the forces would change it by more than a quarter.", "In a film that its substrate holds in the plane, the transverse coefficient e₃₁,f, which is the charge on its faces for a stretch in the plane, is up to 0.39 C/m² in size, with the film's normal along c. With that normal, e₃₁,f is +0.39 C/m² for a stretch along (x, y, z) = (0.00, 1.00, 0.00), against +0.17 for one across that. Of the +0.39, −0.08 comes from the electrons with the atoms held, and +0.47 from the atoms' shifts. The harvesting figure e₃₁,f²/ε is up to 1.2 GPa, with the normal along c, where the film's relative permittivity is 14.4.", "The strain coefficients d are too unsure to count one by one, since together they would change by more than a quarter with C₁₁, C₂₂, … C₆₆ each 1 GPa stiffer and the vibrations stiffer by their likely error. Most of that change comes from the vibrations, the lowest of which is at 22 cm⁻¹. So stiffened, the largest longitudinal d would be 7.9 pC/N and the largest shear coefficient would be 13.7 pC/N. A plate's largest voltage coefficient g is less sensitive, and is 81.9 mV m/N in size, with the field along c. The hydrostatic coefficient, which is the polarisation that an equal pressure on all sides gives, is less sensitive, and is 3.7 pC/N in size. The least principal strain coefficient for a field along the polar axis is too unsure to count as a result, since a small error in the forces would change it by more than a quarter.", "Those oversensitive figures came out as follows: the shear k² 2.5%, the largest longitudinal d 10.9 pC/N, the largest shear coefficient 18.5 pC/N and the least principal strain coefficient −10.9 pC/N."]}, "run_times": {"this_property": ["r²SCAN+rVV10 finite-difference Γ-point phonons with their ground state (18 atoms, 81 k-points): 27 s on one H100 GPU.", "r²SCAN DFPT permittivity and Born charges with their ground state (18 atoms, 81 k-points, further k-points of its own for the field's response): 3.2 min on 16 vCPUs (AMD EPYC).", "r²SCAN+rVV10 single point with Berry-phase polarisation (18 atoms, 400 k-points): 3.0 min on 4 vCPUs (AMD EPYC 9R45).", "r²SCAN+rVV10 single point with Berry-phase polarisation, 2 runs (18 atoms, 400 k-points): 6 to 7 s each on one H100 GPU.", "r²SCAN+rVV10 single point with Berry-phase polarisation, 4 runs (18 atoms, 400 k-points): 74 s to 4.0 min each on 16 vCPUs (AMD EPYC), summing to 8.3 min.", "Together these used 3.2 vCPU-hours and 40 s of an H100."]}}